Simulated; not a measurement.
{"formula": "Ba2YTaS6", "space_group": "Fm-3m", "property": "band gap", "method": {"name": "HSE06, without phonons or spin–orbit coupling, but for the values that name the coupling", "program": "dft", "known_error": "In our tests on 150 semiconductors to which it gave 1 to 4 eV, HSE06 missed the measured gap by 0.3 eV on average, and was up to about 1 eV too narrow in ionic ones."}, "notes": ["The change that spin–orbit coupling makes to the gap is from HSE06 made self-consistent with it.", "In our tests on 16 gaps under 4 eV, HSE06 with the coupling was 0.2 eV narrower than measured on average, and it can be 1 eV narrower in an ionic crystal."], "structure": {"cell": {"a": 10.07}, "sites": [["Ba", "8c", 0.25, 0.25, 0.25], ["Y", "4a", 0, 0, 0], ["Ta", "4b", 0.5, 0.5, 0.5], ["S", "24e", 0.2604, 0, 0]], "relaxed_in": "r²SCAN+rVV10", "starting_structure": "a calculated one from the Open Quantum Materials Database"}, "values": {"band_gap_eV": 1.27, "gap_type": "direct", "valence_top_at": "Γ", "conduction_bottom_at": "Γ", "least_direct_gap_eV": 1.27, "band_gap_with_spin_orbit_eV": 1.19, "least_direct_gap_with_spin_orbit_eV": 1.19}, "ground_state": {"method": "r²SCAN+rVV10", "program": "dft", "energy_above_hull_meV_per_atom": 76, "band_gap_eV": 0.81, "band_gap_with_spin_orbit_eV": 0.73, "magnetic_order": "none"}, "run_times": {"this_property": ["HSE06 single point, 3 runs (10 atoms): from 8 s (16 k-points) to 13 s (4×4×4 k-mesh) on 16 vCPUs (AMD EPYC), summing to 32 s.", "HSE06+SOC single point (10 atoms, 16 k-points): 42 s on 16 vCPUs (AMD EPYC).", "Together these used 20 vCPU-minutes."]}}